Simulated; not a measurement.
{"material": "amorphous SiO₂/largely crystalline HfO₂ with an oxide layer of 75% Ga and 25% Sc", "family": "dipole layers between amorphous silica and largely crystalline hafnia", "design": {"dopant": "Sc", "codopant": "Ga", "share": 75}, "added_cations_1e14_per_cm2": {"Ga": 5.44, "Sc": 1.81}, "method": "Learned potentials made this structure. NEP89 quenched the two films, and PET-MAD relaxed them, and then, with every mass set to 25 u, melted the middle of the stack at 5000 K, held it at 3200 K for 4.5 ps, cooled it to 1400 K in 9 ps and then to 100 K, and relaxed it. r²SCAN at 500 eV (PAW, Γ point, dipole correction) then relaxed it for up to 12 steps, towards 0.12 eV/Å. Atoms tagged 0 stayed where the potentials put them, and those tagged 2 moved as one body. The undoped stacks' and crystalline oxides' values were calculated beforehand in the DFT code, with the same PAW files. A threshold shift is the vacuum step of a blank, which is the same stack with a layer of HfO₂, less this stack's.", "check_against_measurements": "This method missed its check: for six elements, differences between mean shifts were 0.32 V off, where 0.25 was allowed and predicting no change gives 0.44. That supports a large change's direction, and not its size. The other quantities are unchecked. No measured shift was compared for Ga. Measured with Sc alone, in other stacks: −0.05 V for a whole film of its oxide, with fixed charge taken out (Adachi et al., ECS Transactions 11(4), 157, 2007).", "limits": "There is no silicon channel, gate metal or fixed charge, and the layer was put at the interface by hand. The potentials have no explicit long-range electrostatics. PET-MAD's energies favour large dipoles more than r²SCAN's do, so it probably exaggerates differences between layers. The slab's free faces can set its gap. The melt's height is fixed by an assumed volume for each oxide, which the added thickness mostly repeats.", "note": "This is one small glass. Its step scatters from glass to glass by 0.6 to 1.2 V, depending on the layer, so only the mean of many is a prediction. A state's shares are as the DFT code divides it among the atoms, and another division would give other shares.", "zero_of_the_shifts": "The blank only adds HfO₂ to HfO₂, which should shift nothing, yet its vacuum step lies 0.26 ± 0.05 V from that of the stack with no layer, for an unknown cause. So the zero of these shifts is unsure by about that much, and those from the blank were mostly more negative than the measured ones.", "threshold_shift_of_all_cells_V": {"mean": 0.043, "standard_error": 0.068, "cells": 127, "mean_from_the_stack_with_no_layer": 0.308}, "r2SCAN": {"vacuum_step_hafnia_less_silica_eV": -0.986, "slab_gap_eV": 4.09, "highest_filled_state_shares": {"O": 0.93, "Si": 0.07, "Hf": 0.0, "Sc": 0.0, "Ga": 0.0}, "lowest_empty_state_shares": {"O": 0.51, "Si": 0.02, "Hf": 0.37, "Sc": 0.01, "Ga": 0.09}, "threshold_shift_V": -0.533, "largest_force_left_eV_per_angstrom": 0.04, "dopants": {"Ga": {"effective_coordination_number": 3.99, "oxygen_bond_angstrom": 1.848, "share_of_its_oxygens_on_Si": 0.2, "share_of_its_oxygens_on_Hf": 0.75}, "Sc": {"effective_coordination_number": 4.11, "oxygen_bond_angstrom": 2.009, "share_of_its_oxygens_on_Si": 0.33, "share_of_its_oxygens_on_Hf": 0.67}}, "Si_O_Si_bridges": 42, "oxygens_on_one_Si": 11, "O_O_bonds": 0}, "structure_from_the_learned_potentials": {"cell_angstrom": [10.5, 10.5, 29.0], "elements": "O Si O Si O O O Si O O Si Si O O Si Si O Si O Si O O O O O O Si O O Si Si O Si O O O O O O O O O Si O Si Si Si Si O O O O O O O O Si Si O O O O Si Si O O Si O O O O Si O O Hf O Hf O O O O O O O Hf Hf O Hf O O O O O O O O O O O Hf O Hf O O O Hf Hf O Hf O Hf O O O O Hf O O O O O Hf Hf Hf O Hf O Hf O O O O O Hf Hf O Hf Hf Hf O Hf O Hf O O Sc Ga Ga O O Ga O Ga O O O Ga O O O O O Ga Sc", "tags": "10011010111001110001011000111001110010000001100101111000100010110011111012112111111111122212211122222221211122212221212122211111222121122221112211111111111111111111", "positions_angstrom": [[4.339, 1.368, 11.614], [8.084, 5.656, 6.713], [2.458, 1.23, 7.91], [0.18, 2.094, 11.47], [3.908, 5.865, 9.95], [4.621, 7.228, 5.618], [2.553, 3.339, 9.887], [8.967, 0.831, 7.298], [3.954, 7.474, 12.405], [5.88, 8.204, 10.699], [3.427, 4.497, 10.666], [7.81, 8.662, 6.915], [7.625, 8.585, 8.548], [7.464, 10.284, 10.684], [2.496, 8.126, 12.038], [6.643, 9.257, 9.73], [8.011, 5.58, 8.342], [2.859, 3.557, 5.88], [8.404, 7.239, 6.386], [5.772, 5.705, 16.749], [5.014, 1.647, 7.356], [1.345, 7.997, 13.126], [0.069, 3.722, 11.211], [6.356, 9.006, 6.283], [0.539, 3.223, 8.078], [4.599, 8.04, 8.082], [5.506, 2.456, 11.278], [8.39, 6.44, 10.946], [6.482, 7.59, 13.371], [5.016, 5.669, 6.032], [3.93, 6.607, 8.508], [9.126, 7.609, 14.601], [1.255, 7.404, 9.322], [2.46, 4.813, 11.976], [9.648, 1.973, 6.349], [4.716, 5.544, 7.61], [0.946, 1.12, 10.411], [10.43, 6.488, 9.066], [6.643, 5.344, 5.948], [5.637, 10.237, 8.871], [2.336, 6.854, 8.266], [2.965, 3.714, 7.492], [6.07, 1.26, 8.503], [5.251, 4.861, 13.682], [5.456, 8.142, 12.302], [10.417, 3.417, 6.559], [4.815, 8.59, 6.552], [8.667, 10.424, 11.781], [9.85, 0.458, 8.592], [9.883, 9.631, 11.007], [3.477, 0.639, 14.042], [1.208, 2.483, 12.813], [1.874, 7.31, 10.791], [3.967, 4.629, 5.285], [7.546, 1.38, 7.856], [0.984, 8.976, 9.157], [3.961, 0.132, 12.566], [3.644, 0.997, 6.767], [3.87, 9.921, 6.337], [9.304, 4.615, 6.328], [4.776, 3.878, 11.197], [1.226, 3.705, 5.577], [8.895, 6.234, 9.534], [1.048, 4.198, 12.45], [8.76, 9.914, 6.51], [3.258, 1.998, 5.521], [0.204, 10.258, 9.76], [5.259, 9.709, 12.788], [6.055, 2.209, 9.78], [2.81, 9.726, 11.822], [9.266, 1.468, 11.836], [2.073, 2.758, 8.444], [3.54, 1.921, 17.401], [3.242, 9.056, 21.893], [6.752, 3.648, 14.05], [10.43, 9.474, 18.191], [1.489, 7.942, 22.178], [1.77, 7.89, 20.112], [1.257, 8.666, 15.872], [10.152, 5.737, 16.096], [8.859, 7.703, 19.916], [5.148, 2.51, 20.121], [1.086, 5.418, 19.464], [6.585, 1.904, 17.868], [3.354, 1.925, 19.466], [0.622, 7.147, 14.696], [0.073, 1.575, 18.134], [10.24, 0.029, 23.281], [8.489, 4.126, 23.707], [4.988, 4.126, 23.715], [1.269, 3.879, 17.097], [8.491, 1.32, 23.656], [1.492, 9.38, 23.705], [4.586, 7.722, 20.055], [8.736, 3.522, 14.424], [8.293, 10.327, 19.385], [10.239, 9.056, 21.892], [8.488, 9.378, 23.707], [4.989, 6.569, 23.658], [3.241, 5.276, 23.283], [10.237, 1.279, 21.696], [3.242, 0.025, 23.284], [1.487, 6.57, 23.65], [0.954, 1.316, 15.563], [1.486, 1.322, 23.654], [10.398, 0.467, 19.648], [0.227, 3.624, 18.717], [7.992, 7.975, 16.99], [6.74, 0.027, 23.283], [3.242, 3.806, 21.892], [8.488, 2.691, 22.181], [6.209, 10.02, 15.798], [6.736, 3.807, 21.894], [3.241, 1.279, 21.701], [4.99, 9.377, 23.71], [3.027, 6.064, 19.634], [6.734, 6.53, 21.701], [7.1, 5.315, 15.809], [6.737, 9.058, 21.891], [1.979, 0.154, 19.299], [10.239, 6.528, 21.697], [8.488, 7.942, 22.181], [6.738, 5.275, 23.285], [10.292, 3.821, 15.506], [3.06, 7.224, 18.024], [1.305, 10.364, 16.942], [6.258, 5.174, 18.212], [3.326, 9.011, 19.216], [1.492, 4.128, 23.707], [3.241, 6.53, 21.7], [4.993, 1.32, 23.66], [5.838, 2.4, 15.218], [8.491, 6.567, 23.651], [7.62, 3.726, 18.433], [6.604, 0.957, 19.673], [10.241, 3.804, 21.892], [4.99, 7.939, 22.182], [1.491, 2.69, 22.18], [10.241, 5.276, 23.28], [9.108, 4.857, 19.266], [5.334, 1.056, 16.464], [3.35, 4.157, 18.901], [4.989, 2.689, 22.184], [6.738, 1.281, 21.7], [6.64, 2.565, 12.394], [7.394, 8.878, 14.556], [3.719, 5.052, 14.523], [8.493, 6.544, 15.981], [2.624, 6.433, 15.034], [1.419, 2.575, 20.074], [3.114, 3.721, 17.023], [5.303, 7.193, 16.405], [8.696, 8.746, 18.424], [0.519, 4.978, 13.735], [8.22, 2.473, 19.956], [9.134, 3.454, 17.181], [2.206, 1.862, 14.369], [4.479, 4.759, 16.334], [8.28, 9.999, 13.241], [2.689, 3.52, 14.968], [4.762, 0.116, 19.299], [3.262, 9.729, 17.165], [10.042, 6.34, 19.864], [3.458, 7.879, 16.219]]}, "structure_after_r2SCAN": {"cell_angstrom": [10.5, 10.5, 29.0], "elements": "O Si O Si O O O Si O O Si Si O O Si Si O Si O Si O O O O O O Si O O Si Si O Si O O O O O O O O O Si O Si Si Si Si O O O O O O O O Si Si O O O O Si Si O O Si O O O O Si O O Hf O Hf O O O O O O O Hf Hf O Hf O O O O O O O O O O O Hf O Hf O O O Hf Hf O Hf O Hf O O O O Hf O O O O O Hf Hf Hf O Hf O Hf O O O O O Hf Hf O Hf Hf Hf O Hf O Hf O O Sc Ga Ga O O Ga O Ga O O O Ga O O O O O Ga Sc", "tags": "10011010111001110001011000111001110010000001100101111000100010110011111012112111111111122212211122222221211122212221212122211111222121122221112211111111111111111111", "positions_angstrom": [[4.3, 1.286, 11.568], [8.084, 5.656, 6.713], [2.458, 1.23, 7.91], [0.172, 1.963, 11.54], [3.878, 5.817, 9.94], [4.621, 7.228, 5.618], [2.557, 3.303, 9.889], [8.967, 0.831, 7.298], [3.951, 7.374, 12.34], [5.892, 8.094, 10.606], [3.427, 4.452, 10.691], [7.81, 8.662, 6.915], [7.625, 8.585, 8.548], [7.422, 10.229, 10.711], [2.478, 8.026, 12.077], [6.627, 9.23, 9.711], [8.011, 5.58, 8.342], [2.859, 3.557, 5.88], [8.404, 7.239, 6.386], [5.803, 5.266, 16.827], [5.014, 1.647, 7.356], [1.398, 7.812, 13.228], [0.088, 3.584, 11.284], [6.356, 9.006, 6.283], [0.539, 3.223, 8.078], [4.599, 8.04, 8.082], [5.481, 2.386, 11.291], [8.485, 6.169, 11.008], [6.472, 7.422, 13.255], [5.016, 5.669, 6.032], [3.93, 6.607, 8.508], [9.109, 7.327, 14.691], [1.25, 7.402, 9.326], [2.455, 4.691, 12.02], [9.648, 1.973, 6.349], [4.716, 5.544, 7.61], [0.938, 1.031, 10.453], [10.43, 6.488, 9.066], [6.643, 5.344, 5.948], [5.637, 10.237, 8.871], [2.336, 6.854, 8.266], [2.965, 3.714, 7.492], [6.07, 1.26, 8.503], [5.22, 4.509, 13.806], [5.453, 8.022, 12.206], [10.417, 3.417, 6.559], [4.815, 8.59, 6.552], [8.643, 10.316, 11.785], [9.85, 0.458, 8.592], [9.835, 9.538, 10.966], [3.592, 0.498, 14.027], [1.202, 2.297, 12.888], [1.817, 7.272, 10.811], [3.967, 4.629, 5.285], [7.546, 1.38, 7.856], [0.984, 8.976, 9.157], [3.982, 0.027, 12.52], [3.644, 0.997, 6.767], [3.87, 9.921, 6.337], [9.304, 4.615, 6.328], [4.775, 3.826, 11.223], [1.226, 3.705, 5.577], [8.932, 6.115, 9.564], [1.076, 4.026, 12.518], [8.76, 9.914, 6.51], [3.258, 1.998, 5.521], [0.172, 10.222, 9.76], [5.283, 9.597, 12.647], [6.053, 2.19, 9.792], [2.763, 9.633, 11.869], [9.249, 1.35, 11.883], [2.073, 2.758, 8.444], [3.619, 1.436, 17.487], [3.295, 8.476, 22.042], [6.805, 3.382, 14.132], [10.493, 8.978, 18.366], [1.542, 7.362, 22.328], [1.824, 7.33, 20.266], [1.267, 8.228, 16.023], [10.146, 5.444, 16.196], [8.913, 7.144, 20.087], [5.206, 1.967, 20.258], [1.138, 4.874, 19.62], [6.666, 1.358, 17.993], [3.414, 1.386, 19.588], [0.635, 6.85, 14.732], [0.121, 1.07, 18.238], [10.293, -0.551, 23.431], [8.542, 3.547, 23.857], [5.04, 3.546, 23.864], [1.29, 3.433, 17.22], [8.544, 0.741, 23.806], [1.545, 8.801, 23.855], [4.622, 7.161, 20.196], [8.801, 3.24, 14.505], [8.355, 9.797, 19.588], [10.292, 8.477, 22.042], [8.541, 8.799, 23.857], [5.042, 5.989, 23.807], [3.294, 4.696, 23.433], [10.29, 0.699, 21.846], [3.295, -0.554, 23.434], [1.54, 5.991, 23.8], [1.082, 0.77, 15.645], [1.538, 0.742, 23.803], [10.438, -0.018, 19.786], [0.28, 3.104, 18.849], [7.978, 7.534, 17.217], [6.793, -0.553, 23.433], [3.295, 3.227, 22.042], [8.541, 2.111, 22.331], [6.238, 9.665, 15.746], [6.789, 3.228, 22.043], [3.294, 0.7, 21.851], [5.043, 8.798, 23.86], [3.078, 5.541, 19.78], [6.787, 5.95, 21.851], [7.103, 4.993, 15.806], [6.79, 8.478, 22.041], [2.032, -0.361, 19.431], [10.292, 5.949, 21.847], [8.541, 7.362, 22.331], [6.791, 4.696, 23.435], [10.331, 3.571, 15.616], [3.088, 6.696, 18.174], [1.367, 9.912, 17.098], [6.345, 4.639, 18.23], [3.371, 8.478, 19.367], [1.545, 3.549, 23.857], [3.294, 5.95, 21.849], [5.046, 0.74, 23.809], [5.995, 2.103, 15.348], [8.544, 5.988, 23.801], [7.684, 3.196, 18.549], [6.651, 0.411, 19.816], [10.294, 3.225, 22.042], [5.042, 7.36, 22.332], [1.544, 2.111, 22.329], [10.294, 4.697, 23.43], [9.154, 4.292, 19.451], [5.44, 0.698, 16.499], [3.382, 3.61, 19.031], [5.042, 2.11, 22.334], [6.791, 0.702, 21.849], [6.604, 2.388, 12.423], [7.444, 8.609, 14.473], [3.694, 4.664, 14.658], [8.475, 6.246, 16.068], [2.604, 6.07, 15.094], [1.451, 2.017, 20.208], [3.142, 3.252, 17.156], [5.309, 6.759, 16.553], [8.778, 8.232, 18.625], [0.528, 4.769, 13.814], [8.27, 1.92, 20.088], [9.186, 3.028, 17.275], [2.182, 1.517, 14.443], [4.467, 4.346, 16.447], [8.322, 9.813, 13.236], [2.596, 3.18, 15.084], [4.798, -0.421, 19.479], [3.29, 9.214, 17.324], [10.094, 5.783, 20.016], [3.451, 7.402, 16.378]]}, "run_times": ["melt and quench of 2 cells with the learned potential PET-MAD, 64 runs (164 atoms): 2,055 to 5,384 s each on 4 vCPUs (AMD EPYC, Intel Xeon).", "r²SCAN relaxation, 128 runs (164 atoms): 103 to 858 s each on 16 vCPUs (AMD EPYC, Intel Xeon).", "HSE06 single point, 4 runs (164 atoms): 388 to 704 s each on 16 vCPUs (AMD EPYC, Intel Xeon)."]}